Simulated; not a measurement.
{"formula": "Cu5Al2", "space_group": "Cccm", "property": "optical response and colour of a metal", "method": {"name": "r²SCAN", "program": "dft", "known_error": "In our tests on 21 metals, its reflectance near 633 nm missed the measured one by 4 percentage points in the median, but by 19 to 28 in copper, TiN and AuAl₂, and in an earlier test by 38 in VN."}, "notes": ["The spectrum is that of independent particles, without local fields or spin–orbit coupling. The free electrons' damping isn't calculated, but taken as 0.1 eV. The transitions between bands are smeared by 0.1 eV, and their lifetimes, which would smooth peaks and dips, are left out.", "A reflectance is a flat surface's at normal incidence, and the colour is that of its mirror reflection in daylight. They and ε are means over polarisations. The film is free-standing and has that mean ε, and the sunlight is AM1.5G. The sphere is far smaller than the wavelength, and a value for a range is a mean over photon energy. The dip is the lowest clear local minimum from 390 to 750 nm, and its place is only rough.", "r²SCAN puts the filled d bands of Cu too high, so any transitions from them begin too low, in a true metal by some tenths of an eV.", "The lowest plasmon is taken as the first energy at which ε₁ rises through zero with an ε₂ under 2, or under 5 if that zero is sharp. The strongest peak of energy loss can lie far higher. Over 8 eV ε₁ often grazes zero, so the plasmon can be many eV wide, and another zero could have counted. Its energy hasn't been tested against measurement."], "structure": {"cell": {"a": 6.103, "b": 11.123, "c": 5.202}, "sites": [["Cu", "4a", 0, 0, 0.25], ["Cu", "8h", 0, 0.2298, 0.25], ["Cu", "8l", 0.2179, 0.3783, 0], ["Al", "8l", 0.1933, 0.6036, 0]], "relaxed_in": "r²SCAN", "starting_structure": "a calculated one from the Alexandria database"}, "values": {"unscreened_plasma_energy_of_free_electrons_eV": 7.83, "least_unscreened_plasma_energy_over_polarisations_eV": 7.2, "polarisation_of_plasmon_and_onset": "along c", "lowest_plasmon_eV": 15.45, "interband_onset_eV": null, "reflectance_percent": {"450 nm": 48, "550 nm": 77, "633 nm": 80, "650 nm": 80}, "permittivity_at_633_nm": {"ε1": -15, "ε2": 9.6}, "dip_in_reflectance": {"wavelength_nm": 420, "reflectance_percent": 44}, "interband_ε2": {"0.5 eV": 63, "0.75 eV": 28, "1 eV": 17, "1.25 eV": 9.5, "1.5 eV": 8.0, "2 eV": 8.4, "3 eV": 9.2, "5 eV": 7.0}, "plasmonic_quality_−ε1/ε2_at_633_nm": 1.6, "colour_CIELAB": {"L*": 89, "a*": -2, "b*": 23, "C*": 23}, "sunlight_absorbed_by_an_opaque_piece_percent": 20, "daylight_through_a_10_nm_film_percent": 42, "width_of_hyperbolic_range_eV": 0.0, "absorption_of_a_small_sphere_in_water_um2_per_um3": {"400 to 700 nm": 26, "700 to 1350 nm": 1.9}, "mean_interband_ε2_from_800_to_2500_nm": 21}, "ground_state": {"method": "r²SCAN", "program": "dft", "energy_above_hull_meV_per_atom": 71, "magnetic_order": "none"}, "notes_on_the_results": {"notes": ["The free electrons' plasma energy is 7.83 eV (7.7 along a, 7.2 along b and 8.6 along c). The plasmon is given for light polarised along c, where the crystal conducts best. With the transitions between bands, the lowest plasmon lies at 15.45 eV, where that polarisation's ε₁ rises through zero and ε₂, with the free electrons' part, is 0.96.", "Up to 8 eV, the mean ε₂ of the transitions between bands has a local peak of 10 at 3.3 eV. For light polarised along c, the ε₂ of the transitions between bands is already over 1 at 0.3 eV, the lowest energy that is looked at, so no onset is given. A clear window, in which it stays under 1 just above the plasmon, is looked for only where the plasmon lies under 5 eV.", "At 633 nm, by axis, ε is −12 + 16i along a, −16 + 9.7i along b and −18 + 2.9i along c. Depending on the polarisation, it reflects 68% along a, 79% along b and 93% along c, a contrast of 25 points.", "Between 0.5 and 5 eV, a small sphere of it in water absorbs with its most prominent peak at 2.68 eV, where its cross-section for each volume is 47 μm² per μm³ and ε is −4.0 + 3.7i for the polarisation that absorbs most. By 5 eV that cross-section has risen further, to 76. The sphere's plasmon needs ε₁ near −3.5 and a small ε₂.", "The remaining notes are on the crystal's structure and ground state.", "The crystal's relaxation began in space group C2/c with 14 atoms in the primitive cell, and ended within 0.03 Å of the higher symmetry of space group Cccm."]}, "run_times": {"this_property": ["r²SCAN single point with independent-particle optics (14 atoms, 336 k-points, 168-point k-mesh for the optics, 161 bands, k·p interpolation between the k-points): 81 s on 4 vCPUs (AMD EPYC)."]}}